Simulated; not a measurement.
{"formula": "Ba2Au3Zn2", "space_group": "Cmcm", "property": "Bader charges", "method": {"name": "r²SCAN, with Bader's analysis of the density", "program": "our DFT code", "known_error": "In our tests on over 100 crystals, our DFT code's and VASP's mean charges of an element differed by 0.01 e in the median, and by about 0.3 e at most, in perchlorates, where our DFT code's match a calculation with all the electrons."}, "notes": ["Sites are numbered by element in the order of the structure's list, and are given only where an element's atoms differ by 0.05 e or more.", "A Bader charge is not an oxidation state: in a salt it's usually smaller, and in an alloy it also counts how the atoms share the space.", "Our own script averages the atoms' charges, and gives any maximum of the density on a bond between two like atoms of a non-metal or metalloid to those atoms.", "Electrons between the atoms, as in an electride, count as an atom's unless the density has a maximum there.", "The values leave out spin–orbit coupling."], "structure": {"cell": {"a": 4.484, "b": 20.432, "c": 7.831}, "sites": [["Ba", "4c", 0, 0.054, 0.25], ["Ba", "4c", 0, 0.836, 0.25], ["Au", "4c", 0, 0.2164, 0.25], ["Au", "8f", 0, 0.4345, 0.0618], ["Zn", "8f", 0, 0.3149, 0.5761]], "relaxed_in": "r²SCAN", "starting_structure": "a calculated one from the Alexandria database"}, "values": {"mean_charges_e": {"Ba": 1.3, "Au": -0.96, "Zn": 0.13}, "charges_of_unlike_sites_e": {"Ba1": 1.34, "Ba2": 1.27, "Au1": -1.05, "Au2": -0.91}, "mean_basin_volumes_Å3": {"Ba": 26.1, "Au": 30.2, "Zn": 18.3}}, "ground_state": {"method": "r²SCAN", "program": "our DFT code", "energy_above_hull_meV_per_atom": 25, "magnetic_order": "none"}, "run_times": {"this_property": ["Our DFT code, r²SCAN single point with Bader charges (14 atoms, 288 k-points): 18 s on 16 vCPUs (Intel Xeon)."]}}